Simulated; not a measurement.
{"formula": "RaAl4S7", "space_group": "Pmn2_1", "property": "lattice thermal conductivity", "of": {"temperature_K": 600}, "method": {"name": "the phonons' Boltzmann equation with three-phonon, four-phonon and isotope scattering, and wave-like tunnelling between branches, on forces from r²SCAN", "program": "The DFT code, phono3py 4.13 and FourPhonon 1.3, with our own scripts for the force constants", "known_error": "In our test of r²SCAN near 300 K on 7 crystals with such strongly damped phonons, it was typically a factor of 1.4 from the measured value, and mostly too low."}, "notes": ["The crystal is taken as perfectly ordered, and any mixing of its elements on one kind of site, as in a solid solution, would usually lower the conductivity, and greatly if their masses differ widely.", "The conductivity is a mean over directions, for the perfect lattice as it is at 0 K, whether or not that survives to this temperature.", "The force constants were fitted to the forces in 70 randomly displaced supercells, with Born charges found by perturbation theory with r²SCAN.", "The strongest bonds set the cubic forces' share, which says little of a loosely held atom.", "The carriers' medians are weighted by the heat that each mode carries, and that of the free path needn't be the product of the other two. These medians follow whichever modes still carry the heat, so more scattering can raise them.", "Branches are counted from the lowest at each wavevector.", "The phonons' mesh has 243 wavevectors, and a listed mode's share of the heat is that of all its equivalent wavevectors together. The modes nearest Γ also stand for the longer waves that the mesh misses, so their shares, and those of the lowest frequencies, depend on the mesh. The four-phonon rates are sampled at random, so the lifetime and share of a mode that is scattered mostly that way can be far off.", "Tunnelling between branches is in the conductivity, and is left out of the shares of the heat and of the medians.", "Ra is taken as one isotope, and the defects that radioactive decay leaves in a real crystal, which lower its conductivity, are left out.", "Wavevectors q are in the reciprocal axes of the conventional cell.", "The vibrations are calculated without spin–orbit coupling, which can shift them with such heavy atoms.", "The remaining notes are on the crystal's structure and ground state.", "Nearly all the compounds of Ra from which the hull is built are copies of like elements' compounds, so a missing competing phase is likelier than usual.", "The gap in r²SCAN is typically 20 to 30% too narrow, by our tests."], "caution": "Some of these results are doubtful; see the notes after them.", "values": {"conductivity_W_per_m_K": 0.87, "conductivity_by_axis_W_per_m_K": {"a": 0.66, "b": 0.87, "c": 1.1}, "isotopically_pure_conductivity_W_per_m_K": 0.88, "conductivity_in_100_nm_grains_W_per_m_K": 0.79, "conductivity_by_axis_within_one_100_nm_grain_W_per_m_K": {"a": 0.61, "b": 0.78, "c": 0.99}, "frequency_below_which_heat_is_carried_in_100_nm_grains_cm-1": {"50%": 111, "90%": 360}, "percent_of_heat_by_the_lowest_three_branches_in_100_nm_grains": 30, "lattice_thermal_diffusivity_mm2_per_s": 0.51, "isochoric_heat_capacity_MJ_per_m3_K": 1.7, "heat_carriers": {"median_free_path_nm": 1.7, "median_speed_km_per_s": 1.7, "median_lifetime_ps": 1.2, "percent_of_heat_capacity_that_carries_half_the_heat": 3.6}, "frequency_below_which_heat_is_carried_cm-1": {"50%": 83, "90%": 347}, "percent_of_heat_by_frequency_cm-1": {"0 to 50": 42, "50 to 100": 12, "100 to 150": 10, "150 to 200": 12, "200 to 250": 6, "250 to 300": 4, "300 to 350": 4, "350 to 400": 2, "400 to 450": 3, "450 to 500": 3, "over 500": 3}, "percent_of_heat_by_branch": {"1": 16, "2": 15, "3": 8, "4": 1, "5": 2, "6": 1, "7 to 72": 58}, "modes_that_carry_the_most_heat": [{"branch": 1, "at": "q = (0, 0, 1/9)", "equivalent_wavevectors": 2, "frequency_cm-1": 15, "speed_km_per_s": 2.3, "lifetime_ps": 44, "percent_of_heat": 4.2}, {"branch": 3, "at": "q = (0, 1/9, 0)", "equivalent_wavevectors": 2, "frequency_cm-1": 26, "speed_km_per_s": 3.8, "lifetime_ps": 14, "percent_of_heat": 3.6}, {"branch": 2, "at": "q = (0, 1/9, 0)", "equivalent_wavevectors": 2, "frequency_cm-1": 15, "speed_km_per_s": 2.4, "lifetime_ps": 36, "percent_of_heat": 3.5}, {"branch": 2, "at": "q = (0, 0, 1/9)", "equivalent_wavevectors": 2, "frequency_cm-1": 15, "speed_km_per_s": 2.3, "lifetime_ps": 30, "percent_of_heat": 3.0}, {"branch": 1, "at": "q = (1/3, 1/9, 0)", "equivalent_wavevectors": 4, "frequency_cm-1": 21, "speed_km_per_s": 2.0, "lifetime_ps": 18, "percent_of_heat": 2.7}, {"branch": 3, "at": "q = (0, 0, 1/9)", "equivalent_wavevectors": 2, "frequency_cm-1": 28, "speed_km_per_s": 3.9, "lifetime_ps": 8.3, "percent_of_heat": 2.3}, {"branch": 2, "at": "q = (1/3, 0, 0)", "equivalent_wavevectors": 2, "frequency_cm-1": 19, "speed_km_per_s": 2.3, "lifetime_ps": 16, "percent_of_heat": 2.1}, {"branch": 1, "at": "q = (1/3, 0, 0)", "equivalent_wavevectors": 2, "frequency_cm-1": 18, "speed_km_per_s": 2.2, "lifetime_ps": 17, "percent_of_heat": 2.0}], "heat_capacity_weighted_anharmonic_linewidth_percent_of_frequency": 4.2, "cubic_forces_at_classical_thermal_displacements_percent_of_harmonic": 24, "four_phonon_percent_of_heat_carrying_phonons_scattering": 22, "tunnelling_percent_of_conductivity": 35}, "structure": {"cell": {"a": 14.97, "b": 6.284, "c": 5.969}, "sites": [["Ra", "2a", 0, 0.1708, 0], ["Al", "4b", 0.1197, 0.6725, 0.4051], ["Al", "4b", 0.2481, 0.1855, 0.4227], ["S", "2a", 0, 0.8525, 0.5201], ["S", "4b", 0.1181, 0.3313, 0.5098], ["S", "4b", 0.1202, 0.6934, 0.03], ["S", "4b", 0.2477, 0.8356, 0.5358]], "relaxed_in": "r²SCAN", "starting_structure": "a guess, made by putting other elements into another crystal's structure, with its cell estimated from like compounds, by learned potentials and a fit to DFT's volumes"}, "ground_state": {"method": "r²SCAN", "program": "dft", "energy_above_hull_meV_per_atom": 0, "magnetic_order": "none"}, "notes_on_the_results": {"notes": ["The conductivity would be 22% higher without four-phonon scattering, and unchanged in the relaxation-time approximation.", "Our own correction for the longest sound waves, which phono3py's mesh samples poorly, gives 8% of the conductivity.", "The grains' walls are taken to scatter every phonon. The conductivity in grains includes 0.31 W/(m K) of tunnelling, which was calculated again with the walls' scattering added to the modes' widths. The values by axis within one grain include tunnelling.", "Tunnelling isn't calculated again for the mean values without four-phonon scattering and with one isotope of each element, but is held at 0.31 W/(m K).", "By the fitted force constants, the lowest optical mode at Γ is 36 cm⁻¹, moving the atoms mostly along c, with 97% of its kinetic energy on Ra; and the lowest mode of the waves that double the cell, at q = (1/2, 0, 0), is 25 cm⁻¹, moving the atoms mostly along b, with 60% of its kinetic energy on Ra, 27% on S and 13% on Al. Under 40 cm⁻¹ the fit can be off by tens of cm⁻¹, and can hide a weak instability. A mode can be low because its atoms are heavy, so these shares needn't show which atom is held most loosely.", "At 600 K its phonons are strongly damped. Heat then also shifts their frequencies, which is left out, and can change the value by a third or more.", "A separate calculation of its harmonic spectrum, by frozen waves, found no imaginary mode at its own wavevectors."]}, "run_times": {"this_property": ["Drawing of randomly displaced supercells: 2 s on 4 vCPUs (Intel Xeon).", "r²SCAN single point, 74 runs: from 23 s (72 atoms, 3 k-points) to 4.1 min (120 atoms, 8 k-points) on 16 vCPUs, summing to 87 min.", "r²SCAN DFPT permittivity and Born charges with their ground state (24 atoms, 18 k-points, 4×4×4 k-mesh for the field's response in a reduced basis): 6.5 min on 16 vCPUs (Intel Xeon).", "phono3py and FourPhonon, phonon Boltzmann transport with three-phonon scattering and randomly sampled four-phonon processes, after a fit of force constants to given forces (24 atoms, 243 three-phonon q-points): 7.4 min on 16 vCPUs (AMD EPYC).", "Together these used 27 vCPU-hours."]}}